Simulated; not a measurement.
{"formula": "Na4Pa3UN8", "space_group": "R-3m", "property": "magnetic ground state among collinear orders", "method": {"name": "r²SCAN", "program": "dft", "known_error": "On compounds of Ce, Yb and the actinides in our tests, it told rightly whether a magnet has a net moment or is an antiferromagnet in 29 of 41, and gave moments to 30 of 43 that have no magnetic order. Its competing phases and elements may have used any of our builds. Put on one zero, their energies agreed within 0.13 meV per atom in nine of ten, but about one magnetic run in fifty ended in another state."}, "notes": ["The moments are spins alone, and a site's is that within a sphere whose radius is about 0.4 of its atom's shortest bond.", "The values with spin–orbit coupling rest on a further run, with no atom moved and the spins started along c. All the others leave it out. A small change in an actinide's spin doesn't show that the coupling matters little.", "Few compounds of Pa have been made, so a missing competing phase is likelier than usual.", "A partly filled 5f shell has several states in r²SCAN, and a calculation can end in one that is up to 0.1 eV per atom above the lowest, with another gap and another ranking of the magnetic orders. In our tests against measurement, r²SCAN bound U₂N₃ too strongly, by 0.12 to 0.15 eV per atom, though it had UN's formation energy right.", "The moments on uranium are the spins alone, without the orbital moment, which opposes the spin and is usually as large or larger. The real moments on uranium, and their order, may be quite different, or they may vanish.", "r²SCAN puts the filled 5f levels of uranium too high and the empty ones too low, so the real gap may be much wider than r²SCAN's.", "With spin–orbit coupling a gap in r²SCAN is usually too narrow, so it needn't be nearer the real one than the gap without."], "caution": "Some of these results are doubtful; see the notes after them.", "structure": {"cell": {"a": 7.12, "c": 16.874}, "sites": [["Na", "3a", 0, 0, 0], ["Na", "9e", 0.5, 0, 0], ["Pa", "9d", 0.5, 0, 0.5], ["U", "3b", 0, 0, 0.5], ["N", "6c", 0, 0, 0.2275], ["N", "18h", 0.1651, 0.8349, 0.5613]], "relaxed_in": "r²SCAN", "starting_structure": "a calculated one from the Alexandria database"}, "values": {"magnetic_order": "antiferromagnetic", "kind_of_order_is_decided_in_this_method": false, "net_moment_μB_per_formula_unit": 0.0, "site_moments_μB": {"U": [0.93, -0.93]}, "with_spin_orbit": {"sizes_of_spin_moments_μB": {"U": 0.83}}, "without_it_on_the_same_k_points": {"sizes_of_spin_moments_μB": {"U": 0.93}}, "list_of_orders": [{"order": "the ground state's order (spins opposed in 1/3 of the U–U pairs at 6.97 Å)", "energy_meV_per_magnetic_atom": -0.3}, {"order": "spins opposed in 2/3 of the U–U pairs at 6.97 Å", "energy_meV_per_magnetic_atom": -0.3}, {"order": "parallel spins", "energy_meV_per_magnetic_atom": 0}, {"order": "spins opposed in all of the U–U pairs at 6.97 Å", "energy_meV_per_magnetic_atom": 0.1}]}, "ground_state": {"method": "r²SCAN", "program": "dft", "energy_above_hull_meV_per_atom": 0}, "notes_on_the_results": {"notes": ["By their coarse meshes of k-points, the list's energies can be several meV off.", "The lowest orders that were compared lie within 1 meV per magnetic atom of each other, so in this method the crystal would order only below about 10 K, if at all, unless other pairs of spins couple more strongly.", "The magnetic order is undecided, since the lowest states are too close to rank with confidence. One of them has a net moment of 1.0 μB per formula unit, and the values are for another. Spins are opposed in 1/3 of the U–U pairs at 6.97 Å and in 2/3 at 7.12 Å. The spins form alternating (101) layers, 5.8 Å apart. With its spins parallel, the net moment is 1.00 μB per formula unit, which counts the spin outside the spheres too.", "This is the lowest state found from five collinear starts. The list's distances and energies, per U, are from rougher runs with fewer k-points, on the structure relaxed from parallel spins. With the full k-points, and relaxed only where that promised a gain, this state lies 0.3 meV per U below parallel spins. Relaxing this order promised next to no gain, so its structure is the one to which the parallel start relaxed. The list leaves out the state without moments, which lies at +508."]}}